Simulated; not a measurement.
{"formula": "Fe2VS3", "space_group": "P2_1/m", "property": "orbital make-up of the electronic states", "method": {"name": "r²SCAN+rVV10, with Löwdin's projections of the states", "program": "our DFT code", "known_error": "In our tests on 61 crystals, our DFT code and VASP agreed within 0.05 eV on a centre and 1 point on a share nine times in ten, but another choice of orbitals often changes a share by 10 to 60% of itself, and typically moves a centre by 0.1 eV, or by 0.3 for an early metal's d and 0.7 for a metal's p."}, "notes": ["Our DFT code projects the states on free atoms' orbitals, made orthogonal by Löwdin's method, and our own script averages over energy, so counts and shares are approximate.", "A shell's centre is the mean energy of the middle 80% of its filled states, over all its element's atoms, and its marks are the means around their 10% and 90% points. Its count includes its share of the bonds, so a formally empty shell has one too.", "Energies are from the valence-band top, and states are counted down to −12 eV, or −17 for V 3d and S 3p. A shell may have gaps between its marks, so its centre is a mean and needn't be a level. Weight in a distant band can pull a mark far out, and the centre too.", "The shares of the highest filled and the lowest empty state are means over any states that are degenerate with them. Those within 0.3 eV can differ, since a flatter band nearby can outweigh that state.", "The rest of the states lies in shells that aren't named, such as most elements' outer s, or in no orbital, as between the atoms. Most metals' empty p shells aren't projected on, so their neighbours' counts and shares take in part of that weight.", "The remaining notes are on the crystal's structure and ground state.", "r²SCAN's large moments can open a gap in a chalcogenide or pnictide of Fe, Co or Ni that is really a metal, as FeSe is, though a real gap may also be over twice as wide.", "r²SCAN+rVV10 can choose the wrong magnetic order, or give one to a crystal that really has none.", "r²SCAN puts the magnetic metals Cr, Fe and Co too low in energy beside many of their compounds, so this crystal's energy above the hull may be too high."], "structure": {"cell": {"a": 6.791, "b": 3.439, "c": 9.193, "beta": 97.53}, "sites": [["Fe", "2e", 0.063, 0.25, 0.4284], ["Fe", "2e", 0.6236, 0.25, 0.0847], ["V", "2e", 0.2306, 0.25, 0.7107], ["S", "2e", 0.5599, 0.25, 0.8334], ["S", "2e", 0.7172, 0.25, 0.4771], ["S", "2e", 0.9455, 0.25, 0.1781]], "relaxed_in": "r²SCAN+rVV10", "starting_structure": "a guess, made by putting other elements into a known structure and scaling its cell"}, "values": {"filled_shells": {"Fe 3d": {"electrons_per_atom": 6.5, "centre_eV": -3.18, "lower_mark_eV": -5.4, "upper_mark_eV": -0.9}, "V 3d": {"electrons_per_atom": 3.9, "centre_eV": -2.24, "lower_mark_eV": -5.9, "upper_mark_eV": -0.5}, "S 3p": {"electrons_per_atom": 4.7, "centre_eV": -4.07, "lower_mark_eV": -6.0, "upper_mark_eV": -1.5}}, "shares_within_0.3_eV_of_the_valence_band_top_percent": {"Fe 3d": 61, "V 3d": 22, "S 3p": 14, "the rest": 3}, "shares_within_0.3_eV_of_the_conduction_band_bottom_percent": {"Fe 3d": 65, "V 3d": 22, "S 3p": 8, "the rest": 5}, "shares_of_the_highest_filled_state_percent": {"Fe 3d": 44, "V 3d": 31, "S 3p": 21, "the rest": 3}, "shares_of_the_lowest_empty_state_percent": {"Fe 3d": 62, "V 3d": 23, "S 3p": 9, "the rest": 6}}, "ground_state": {"method": "r²SCAN+rVV10", "program": "our DFT code", "energy_above_hull_meV_per_atom": 78, "magnetic_order": "antiferromagnetic"}, "run_times": {"this_property": ["Our DFT code, r²SCAN+rVV10 single point with density of states (24 atoms, 108 k-points, 480-point k-mesh for the density of states, spin-polarised): 1.9 min on 16 vCPUs (AMD EPYC)."]}}